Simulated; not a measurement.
{"series": "the reactions of one N vacancy (at N92, a vacancy of N) in a stack of Al₂O₃ on Al₀.₂₅Ga₀.₇₅N(0001), by the reagent", "what_changes": "the reagent", "about": "These values are gathered from the members' own records, and the series may have further members that aren't given here. A pair of members is compared in the methods that have both. The methods disagree on it if two put it in opposite orders, each by more than any stated margin, and it's otherwise too close to tell if one is within that margin. Signs are counted likewise. A percentage is null where the mean size is within the margin. Agreement between methods doesn't show that they're right.", "quantities": [{"quantity": "the barrier from the start, in eV", "methods_and_checks": ["Plane-wave PAW DFT, with waves that fade out about a cutoff of 510 eV and end at 561, the one k-point (¼, ¼, ¼) and 0.01 eV of Gaussian smearing. A learned potential proposed each route, and r²SCAN and HSE06 each relaxed its ends and its elastic band, unless a member's note says otherwise. The other hybrids are single points on HSE06's path, and the other functionals on r²SCAN's. Each member has its own lowest route, so the partner atoms can differ, as well as what the series changes. A route has a start and an end. Each is this route's own local minimum, with the reactants or the products side by side, and their lowest form can lie well under it. Against 10 measured activation energies of H₂'s reaction with dangling bonds and of the H's loss, with zero-point terms, HSE06 was 0.35 eV off on average (16% of their size). That missed our marks, but beat predicting no change between like cases. The others' mean misses were: HISS 0.36 eV (17%), r²SCAN 0.39 eV (18%). At the Si and Ge of a channel, its barriers counted from H₂ in the gas were on average 0.33 eV too low (21%), and its energies to free an H atom 0.48 eV too high (18%). Some of the measured barriers count from H₂ dissolved in the oxide, which could move that first error by 0.1 eV (6%) either way. Those are all in Si, SiGe, SiC or SiO₂, and no other material's, passivant's or step's energy was checked. On Al₂O₃ on Al₀.₂₅Ga₀.₇₅N(0001): The disorder of so small a cell leaves a built-in field of about 0.6 V/nm in the film, in HSE06, which shifts its levels with depth. The Al₂O₃ has partly ordered, following the crystal, with its O in five planes, so it is no true glass, though its band edges are taken as the glass's."], "members": [{"member": "H that leaves", "note": "The step is H in the N vacancy → the vacancy + H on a nearby anion, in a cell of charge +2. In r²SCAN another route's end, with the products placed otherwise, lies 0.07 eV under this one's, so the barrier from there is that much higher.", "HSE06": 2.32, "HISS": 2.6, "r²SCAN": 2.28}, {"member": "H₂", "note": "The step is the N vacancy + H₂ → 2 H on its cations, in a cell of charge +1. In HSE06 and r²SCAN the start's H₂ is stretched, so it is bound to the site and not free. In HSE06 the start lies under 0.03 eV below the top, and so is hardly a minimum. In r²SCAN the start reacted as it relaxed, so it was relaxed again with Al108–H286, Al106–H286 and Ga107–H286 held apart, at about a learned potential's distance. It is no minimum, and energies that count from it depend on that distance. In r²SCAN the program warned that the band's barrier is doubtful. In r²SCAN no point of the path is higher than its start, which stands for the top.", "HSE06": 0.0, "HISS": 0.01, "r²SCAN": 0.0}], "agreement": {"margin": 0.05, "all methods": {"on_each_member's_sign": {"agree": 1, "disagree": 0, "too_close_to_tell": 1}, "on_each_pair's_order": {"agree": 1, "disagree": 0}}, "HISS against HSE06": {"on_each_member's_sign": {"agree": 1, "disagree": 0, "too_close_to_tell": 1}, "on_each_pair's_order": {"agree": 1, "disagree": 0}, "mean_difference": 0.145, "mean_absolute_difference_as_percent_of_the_mean_size": 12.5, "mean_absolute_difference_in_changes_between_members_as_percent_of_their_mean_size": 11.6}, "r²SCAN against HSE06": {"on_each_member's_sign": {"agree": 1, "disagree": 0, "too_close_to_tell": 1}, "on_each_pair's_order": {"agree": 1, "disagree": 0}, "mean_difference": -0.02, "mean_absolute_difference_as_percent_of_the_mean_size": 1.7, "mean_absolute_difference_in_changes_between_members_as_percent_of_their_mean_size": 1.7}}}, {"quantity": "the reverse barrier, in eV", "methods_and_checks": ["Plane-wave PAW DFT, with waves that fade out about a cutoff of 510 eV and end at 561, the one k-point (¼, ¼, ¼) and 0.01 eV of Gaussian smearing. A learned potential proposed each route, and r²SCAN and HSE06 each relaxed its ends and its elastic band, unless a member's note says otherwise. The other hybrids are single points on HSE06's path, and the other functionals on r²SCAN's. Each member has its own lowest route, so the partner atoms can differ, as well as what the series changes. A route has a start and an end. Each is this route's own local minimum, with the reactants or the products side by side, and their lowest form can lie well under it. Against 10 measured activation energies of H₂'s reaction with dangling bonds and of the H's loss, with zero-point terms, HSE06 was 0.35 eV off on average (16% of their size). That missed our marks, but beat predicting no change between like cases. The others' mean misses were: HISS 0.36 eV (17%), r²SCAN 0.39 eV (18%). At the Si and Ge of a channel, its barriers counted from H₂ in the gas were on average 0.33 eV too low (21%), and its energies to free an H atom 0.48 eV too high (18%). Some of the measured barriers count from H₂ dissolved in the oxide, which could move that first error by 0.1 eV (6%) either way. Those are all in Si, SiGe, SiC or SiO₂, and no other material's, passivant's or step's energy was checked. On Al₂O₃ on Al₀.₂₅Ga₀.₇₅N(0001): The disorder of so small a cell leaves a built-in field of about 0.6 V/nm in the film, in HSE06, which shifts its levels with depth. The Al₂O₃ has partly ordered, following the crystal, with its O in five planes, so it is no true glass, though its band edges are taken as the glass's."], "members": [{"member": "H that leaves", "note": "The step is H in the N vacancy → the vacancy + H on a nearby anion, in a cell of charge +2. In r²SCAN another route's end, with the products placed otherwise, lies 0.07 eV under this one's, so the barrier from there is that much higher.", "HSE06": 0.81, "HISS": 0.91, "r²SCAN": 0.69}, {"member": "H₂", "note": "The step is the N vacancy + H₂ → 2 H on its cations, in a cell of charge +1. In HSE06 and r²SCAN the start's H₂ is stretched, so it is bound to the site and not free. In HSE06 the start lies under 0.03 eV below the top, and so is hardly a minimum. In r²SCAN the start reacted as it relaxed, so it was relaxed again with Al108–H286, Al106–H286 and Ga107–H286 held apart, at about a learned potential's distance. It is no minimum, and energies that count from it depend on that distance. In r²SCAN the program warned that the band's barrier is doubtful. In r²SCAN no point of the path is higher than its start, which stands for the top.", "HSE06": 1.82, "HISS": 2.04, "r²SCAN": 1.85}], "agreement": {"margin": 0.05, "all methods": {"on_each_member's_sign": {"agree": 2, "disagree": 0}, "on_each_pair's_order": {"agree": 1, "disagree": 0}}, "HISS against HSE06": {"on_each_member's_sign": {"agree": 2, "disagree": 0}, "on_each_pair's_order": {"agree": 1, "disagree": 0}, "mean_difference": 0.16, "mean_absolute_difference_as_percent_of_the_mean_size": 12.2, "mean_absolute_difference_in_changes_between_members_as_percent_of_their_mean_size": 11.9}, "r²SCAN against HSE06": {"on_each_member's_sign": {"agree": 2, "disagree": 0}, "on_each_pair's_order": {"agree": 1, "disagree": 0}, "mean_difference": -0.045, "mean_absolute_difference_as_percent_of_the_mean_size": 5.7, "mean_absolute_difference_in_changes_between_members_as_percent_of_their_mean_size": 14.9}}}, {"quantity": "the reaction energy, in eV", "methods_and_checks": ["Plane-wave PAW DFT, with waves that fade out about a cutoff of 510 eV and end at 561, the one k-point (¼, ¼, ¼) and 0.01 eV of Gaussian smearing. A learned potential proposed each route, and r²SCAN and HSE06 each relaxed its ends and its elastic band, unless a member's note says otherwise. The other hybrids are single points on HSE06's path, and the other functionals on r²SCAN's. Each member has its own lowest route, so the partner atoms can differ, as well as what the series changes. A route has a start and an end. Each is this route's own local minimum, with the reactants or the products side by side, and their lowest form can lie well under it. Against 10 measured activation energies of H₂'s reaction with dangling bonds and of the H's loss, with zero-point terms, HSE06 was 0.35 eV off on average (16% of their size). That missed our marks, but beat predicting no change between like cases. The others' mean misses were: HISS 0.36 eV (17%), r²SCAN 0.39 eV (18%). At the Si and Ge of a channel, its barriers counted from H₂ in the gas were on average 0.33 eV too low (21%), and its energies to free an H atom 0.48 eV too high (18%). Some of the measured barriers count from H₂ dissolved in the oxide, which could move that first error by 0.1 eV (6%) either way. Those are all in Si, SiGe, SiC or SiO₂, and no other material's, passivant's or step's energy was checked. On Al₂O₃ on Al₀.₂₅Ga₀.₇₅N(0001): The disorder of so small a cell leaves a built-in field of about 0.6 V/nm in the film, in HSE06, which shifts its levels with depth. The Al₂O₃ has partly ordered, following the crystal, with its O in five planes, so it is no true glass, though its band edges are taken as the glass's."], "members": [{"member": "H that leaves", "note": "The step is H in the N vacancy → the vacancy + H on a nearby anion, in a cell of charge +2. In r²SCAN another route's end, with the products placed otherwise, lies 0.07 eV under this one's, so the barrier from there is that much higher.", "HSE06": 1.51, "HISS": 1.69, "r²SCAN": 1.59}, {"member": "H₂", "note": "The step is the N vacancy + H₂ → 2 H on its cations, in a cell of charge +1. In HSE06 and r²SCAN the start's H₂ is stretched, so it is bound to the site and not free. In HSE06 the start lies under 0.03 eV below the top, and so is hardly a minimum. In r²SCAN the start reacted as it relaxed, so it was relaxed again with Al108–H286, Al106–H286 and Ga107–H286 held apart, at about a learned potential's distance. It is no minimum, and energies that count from it depend on that distance. In r²SCAN the program warned that the band's barrier is doubtful. In r²SCAN no point of the path is higher than its start, which stands for the top.", "HSE06": -1.82, "HISS": -2.03, "r²SCAN": -1.85}], "agreement": {"margin": 0.05, "all methods": {"on_each_member's_sign": {"agree": 2, "disagree": 0}, "on_each_pair's_order": {"agree": 1, "disagree": 0}}, "HISS against HSE06": {"on_each_member's_sign": {"agree": 2, "disagree": 0}, "on_each_pair's_order": {"agree": 1, "disagree": 0}, "mean_difference": -0.015, "mean_absolute_difference_as_percent_of_the_mean_size": 11.7, "mean_absolute_difference_in_changes_between_members_as_percent_of_their_mean_size": 11.7}, "r²SCAN against HSE06": {"on_each_member's_sign": {"agree": 2, "disagree": 0}, "on_each_pair's_order": {"agree": 1, "disagree": 0}, "mean_difference": 0.025, "mean_absolute_difference_as_percent_of_the_mean_size": 3.3, "mean_absolute_difference_in_changes_between_members_as_percent_of_their_mean_size": 3.3}}}]}